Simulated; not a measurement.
{"material": "amorphous Nd₀.₆Sc₀.₄O₁.₅ on GaN", "family": "amorphous insulators on GaN and silicon carbide", "design": {"channel": "GaN", "host": "Nd", "guest": "Sc", "share": 0.4, "nitrogen": 0}, "what": "one cell of amorphous Nd₀.₆Sc₀.₄O₁.₅", "formula": "Nd24Sc16O60", "method": "Quenched from the melt with the learned potential PET-MAD, which also gave the vibrations, and relaxed with its cell in r²SCAN (our DFT code). The gap with vibrations is from one snapshot, so its difference from the gap at rest is noisy. A gap is at Γ. It passes over one filled level for every 20 anions, and up to as many empty ones that are spread over fewer than ten atoms. The optical permittivity is from r²SCAN in VASP.", "check_against_measurements": {"summary": "Barriers for holes were compared with 18 photoemission values from three groups, mostly of simple oxides on GaN. A change of insulator within one group's values was 0.63 eV off, against 1.03 eV for predicting no change, but among the metal oxides alone it was hardly better than predicting no change. Barriers for electrons failed the same check (1.6 eV off, no better than no change), and oxynitrides, the interface's own dipole and the other properties are unchecked.", "properties": {"barrier for holes": {"bar": "missed, with an error in a change of 0.63 eV, where 0.5 was allowed and predicting no change gives 1.03", "least_change_taken_as_resolved": "0.65 eV"}}, "failed": {"barrier for electrons": "an error in a change of 1.63 eV, against a bar of 0.50 and 1.60 for predicting no change"}}, "known_limit": "Against 12 measured cases on GaN and SiC, ten of this method's conduction edges were within about 0.8 eV, as often high as low. MgO's was about 3 eV too low, and that of an oxide of Al and Ti 1.5 eV too high. So a change in the barrier for electrons between insulators was no better than predicting none. Where our DFT code holds a lanthanide's 4f shell in the core, it uses pslibrary's PAW files with an added f projector. That projector was set by agreement with VASP, so a repeat in VASP isn't wholly independent.", "caveats": ["The learned potential treated Nd as La. DFT has Nd with its 4f shell in the core, so the edges leave out any 4f levels.", "By our own rule, a cell is partly crystallised if its cations' strongest Bragg peak is over half a perfect crystal's. Glassy ones have 0.15 to 0.4 of it, and some lie between.", "The hybrid's gaps of these glasses can miss those of real films by about 2 eV either way. Silica's is 9.9 eV against a measured 8.9 (Afanas'ev and Stesmans, 2000), and MgO's barriers on GaN are 2.3 eV for holes and 0.1 for electrons, against a measured 1.2 and 2.8 (Supardan and colleagues, 2019)."], "quench_ps": 13.8, "partly_crystallised": false, "density_g_cm3": 5.626, "optical_permittivity_zz": 4.1, "gap_ev": {"r2scan": 4.058, "hse06": 5.08, "dielectric_dependent_pbe0": 5.774, "dielectric_dependent_pbe0_with_vibrations": 5.502}, "cations": {"Nd": {"anions_around": 6.833, "median_bond_angstrom": 2.441}, "Sc": {"anions_around": 5.438, "median_bond_angstrom": 2.069}}, "largest_force_left_ev_angstrom": 0.041, "structure_from_learned_potential": {"lattice_angstrom": [[11.735, 0.0, 0.0], [0.0, 11.735, 0.0], [0.0, 0.0, 11.735]], "sites_fractional": [["Nd", 0.7902, 0.8491, 0.8682], ["Nd", 0.2497, 0.832, 0.1148], ["Nd", 0.6545, 0.3759, 0.4671], ["Sc", 0.8104, 0.5147, 0.6193], ["Sc", 0.9793, 0.699, 0.6141], ["O", 0.9743, 0.7855, 0.9428], ["O", 0.0001, 0.0119, 0.44], ["Nd", 0.4, 0.2477, 0.4366], ["O", 0.386, 0.2205, 0.2313], ["O", 0.5303, 0.0949, 0.5846], ["O", 0.7599, 0.6287, 0.736], ["O", 0.4174, 0.5957, 0.5582], ["O", 0.0926, 0.8505, 0.235], ["Nd", 0.4392, 0.9139, 0.8685], ["O", 0.4034, 0.9569, 0.1027], ["O", 0.7942, 0.9714, 0.3521], ["O", 0.7531, 0.2267, 0.3765], ["O", 0.4914, 0.4054, 0.3492], ["Sc", 0.3874, 0.4619, 0.6718], ["O", 0.9845, 0.2108, 0.3037], ["Sc", 0.6716, 0.0171, 0.6487], ["O", 0.3235, 0.6665, 0.2389], ["Nd", 0.0658, 0.9296, 0.7872], ["O", 0.6733, 0.5776, 0.504], ["Nd", 0.259, 0.7057, 0.6338], ["O", 0.1087, 0.6667, 0.5058], ["Sc", 0.7869, 0.612, 0.3725], ["Nd", 0.577, 0.8471, 0.1123], ["O", 0.3421, 0.3427, 0.7953], ["O", 0.4424, 0.7523, 0.9973], ["O", 0.824, 0.0712, 0.584], ["O", 0.6901, 0.1333, 0.7729], ["O", 0.3282, 0.0549, 0.4051], ["Sc", 0.9258, 0.6534, 0.0425], ["O", 0.5717, 0.99, 0.275], ["Sc", 0.9647, 0.3964, 0.9604], ["Nd", 0.5886, 0.7057, 0.6496], ["Sc", 0.8651, 0.9105, 0.508], ["O", 0.3238, 0.4343, 0.0904], ["O", 0.2472, 0.5916, 0.8314], ["Nd", 0.9891, 0.0129, 0.2282], ["O", 0.7571, 0.722, 0.029], ["O", 0.5138, 0.5339, 0.7799], ["O", 0.0147, 0.5551, 0.9127], ["O", 0.8204, 0.0573, 0.1365], ["Nd", 0.4093, 0.5669, 0.9442], ["Nd", 0.0502, 0.6892, 0.3222], ["Nd", 0.5154, 0.2279, 0.7566], ["O", 0.6841, 0.2406, 0.1578], ["O", 0.6258, 0.8843, 0.7533], ["Nd", 0.8991, 0.1996, 0.7366], ["O", 0.5827, 0.301, 0.9377], ["O", 0.8705, 0.4737, 0.4425], ["Nd", 0.73, 0.1411, 0.9744], ["O", 0.704, 0.4805, 0.2729], ["O", 0.5823, 0.5247, 0.05], ["O", 0.0241, 0.3286, 0.0996], ["O", 0.6354, 0.9559, 0.9731], ["O", 0.8351, 0.3049, 0.899], ["Sc", 0.1107, 0.4944, 0.7675], ["Nd", 0.0786, 0.4252, 0.4912], ["Sc", 0.7093, 0.0957, 0.26], ["O", 0.1107, 0.1183, 0.734], ["O", 0.8297, 0.4936, 0.0447], ["O", 0.0687, 0.3415, 0.8301], ["O", 0.9208, 0.8546, 0.6639], ["Nd", 0.8534, 0.3511, 0.2238], ["Sc", 0.8939, 0.1587, 0.4497], ["Nd", 0.1673, 0.2726, 0.2263], ["Sc", 0.6431, 0.8661, 0.3772], ["O", 0.1295, 0.6565, 0.0858], ["O", 0.6939, 0.8746, 0.5372], ["O", 0.3761, 0.0954, 0.8157], ["O", 0.8965, 0.027, 0.8571], ["O", 0.9905, 0.2462, 0.5554], ["O", 0.2152, 0.9187, 0.6079], ["O", 0.2109, 0.2735, 0.433], ["O", 0.4156, 0.8053, 0.7044], ["O", 0.2151, 0.4754, 0.6292], ["Nd", 0.6928, 0.4579, 0.8745], ["Nd", 0.1487, 0.0939, 0.5337], ["Nd", 0.4725, 0.6145, 0.3694], ["Sc", 0.3591, 0.0575, 0.2322], ["O", 0.7394, 0.3754, 0.6687], ["O", 0.6528, 0.7166, 0.2777], ["O", 0.1302, 0.4818, 0.2959], ["O", 0.4819, 0.3462, 0.5906], ["O", 0.8849, 0.6344, 0.2195], ["O", 0.8889, 0.7341, 0.4556], ["Nd", 0.2245, 0.215, 0.8629], ["Nd", 0.5193, 0.3495, 0.141], ["O", 0.2149, 0.8505, 0.9194], ["Nd", 0.4081, 0.9432, 0.5483], ["Sc", 0.2276, 0.5448, 0.1722], ["Sc", 0.1263, 0.6977, 0.9082], ["Sc", 0.7113, 0.5926, 0.1381], ["O", 0.4939, 0.7996, 0.4437], ["O", 0.1923, 0.0767, 0.1804], ["O", 0.9786, 0.5233, 0.6537], ["O", 0.0923, 0.7222, 0.7389]]}, "structure_after_r2scan": {"lattice_angstrom": [[11.483, -0.044, 0.378], [-0.044, 11.314, -0.184], [0.378, -0.184, 11.694]], "sites_fractional": [["Nd", 0.7985, 0.8492, 0.8689], ["Nd", 0.2572, 0.841, 0.1092], ["Nd", 0.624, 0.3892, 0.4628], ["Sc", 0.8009, 0.5019, 0.6154], ["Sc", 0.9709, 0.6844, 0.6345], ["O", 0.9845, 0.7939, 0.9296], ["O", 0.021, 0.9159, 0.3993], ["Nd", 0.3493, 0.2948, 0.4429], ["O", 0.3761, 0.2242, 0.2385], ["O", 0.5733, 0.0824, 0.5832], ["O", 0.7778, 0.6332, 0.7357], ["O", 0.42, 0.5938, 0.5568], ["O", 0.0516, 0.7968, 0.1574], ["Nd", 0.4534, 0.9181, 0.8788], ["O", 0.4123, 0.9703, 0.1119], ["O", 0.7941, 0.9935, 0.3665], ["O", 0.7344, 0.242, 0.3787], ["O", 0.4662, 0.4294, 0.3463], ["Sc", 0.3846, 0.4695, 0.6851], ["O", 0.9634, 0.1785, 0.2955], ["Sc", 0.695, 0.0043, 0.6583], ["O", 0.2894, 0.6825, 0.2713], ["Nd", 0.0735, 0.9299, 0.7802], ["O", 0.6689, 0.5782, 0.5174], ["Nd", 0.2639, 0.718, 0.6128], ["O", 0.1092, 0.6404, 0.5103], ["Sc", 0.7778, 0.6203, 0.3811], ["Nd", 0.5935, 0.8697, 0.117], ["O", 0.3616, 0.3487, 0.8126], ["O", 0.4566, 0.7601, 0.0062], ["O", 0.8588, 0.0538, 0.584], ["O", 0.7114, 0.133, 0.7743], ["O", 0.3259, 0.0861, 0.4405], ["Sc", 0.9374, 0.6845, 0.0563], ["O", 0.5584, 0.0082, 0.2846], ["Sc", 0.9703, 0.4011, 0.9668], ["Nd", 0.5826, 0.7054, 0.6598], ["Sc", 0.8734, 0.8896, 0.5061], ["O", 0.3374, 0.4314, 0.1008], ["O", 0.2694, 0.5844, 0.7939], ["Nd", 0.9653, 0.9798, 0.2194], ["O", 0.7639, 0.7398, 0.041], ["O", 0.5255, 0.5416, 0.7815], ["O", 0.0365, 0.5631, 0.9324], ["O", 0.7913, 0.0166, 0.1324], ["Nd", 0.4082, 0.5665, 0.9507], ["Nd", 0.0517, 0.7024, 0.3371], ["Nd", 0.5435, 0.2395, 0.7473], ["O", 0.7004, 0.2485, 0.1552], ["O", 0.6328, 0.8746, 0.7618], ["Nd", 0.9171, 0.2036, 0.731], ["O", 0.5889, 0.3015, 0.9407], ["O", 0.859, 0.4628, 0.4336], ["Nd", 0.7436, 0.1477, 0.972], ["O", 0.6875, 0.4904, 0.2784], ["O", 0.5818, 0.5327, 0.055], ["O", 0.0148, 0.31, 0.0961], ["O", 0.6363, 0.971, 0.9637], ["O", 0.841, 0.3199, 0.8885], ["Sc", 0.1179, 0.4877, 0.7516], ["Nd", 0.0624, 0.4261, 0.4793], ["Sc", 0.7049, 0.1062, 0.2582], ["O", 0.1167, 0.1194, 0.701], ["O", 0.8337, 0.5006, 0.0557], ["O", 0.0777, 0.3385, 0.8294], ["O", 0.9188, 0.8507, 0.6751], ["Nd", 0.8569, 0.3677, 0.2354], ["Sc", 0.8628, 0.1613, 0.4464], ["Nd", 0.156, 0.2444, 0.2129], ["Sc", 0.6198, 0.8884, 0.4003], ["O", 0.23, 0.6452, 0.039], ["O", 0.7012, 0.8513, 0.537], ["O", 0.3913, 0.088, 0.78], ["O", 0.9102, 0.0369, 0.8623], ["O", 0.9703, 0.2509, 0.5421], ["O", 0.2001, 0.9134, 0.5969], ["O", 0.1658, 0.2654, 0.4018], ["O", 0.4089, 0.8183, 0.7118], ["O", 0.2213, 0.4227, 0.6127], ["Nd", 0.6993, 0.4667, 0.8833], ["Nd", 0.1251, 0.0714, 0.4973], ["Nd", 0.459, 0.6385, 0.3668], ["Sc", 0.3737, 0.0569, 0.2611], ["O", 0.7106, 0.3706, 0.6712], ["O", 0.6378, 0.7374, 0.2907], ["O", 0.1008, 0.4834, 0.2798], ["O", 0.4699, 0.3352, 0.5891], ["O", 0.8803, 0.6429, 0.2353], ["O", 0.8938, 0.7096, 0.476], ["Nd", 0.2327, 0.2104, 0.8333], ["Nd", 0.5215, 0.354, 0.1447], ["O", 0.2237, 0.8714, 0.9176], ["Nd", 0.3975, 0.9838, 0.5941], ["Sc", 0.2309, 0.5451, 0.1758], ["Sc", 0.1498, 0.7012, 0.8989], ["Sc", 0.711, 0.6011, 0.1447], ["O", 0.4669, 0.8263, 0.4637], ["O", 0.1895, 0.0395, 0.2151], ["O", 0.9722, 0.4998, 0.6599], ["O", 0.1006, 0.711, 0.7359]]}, "run_times": ["r²SCAN and HSE06 on the channel's crystal in our DFT code (4 atoms): 11 s on 16 vCPUs (Intel Xeon).", "melt, quench and vibrations of the glass with PET-MAD, 6 runs (100 atoms): 854 to 1,808 s each on 4 vCPUs (AMD EPYC, Intel Xeon).", "r²SCAN relaxation of the glass in our DFT code, 6 runs (100 atoms): 264 to 701 s each on 16 vCPUs (AMD EPYC, Intel Xeon).", "levels of the glass in our DFT code, once with HSE06 and twice with dielectric-dependent PBE0, 6 runs (100 atoms): 231 to 474 s each on 16 vCPUs (AMD EPYC, Intel Xeon).", "melt and quench of the insulator on the channel with PET-MAD, 10 runs (277 atoms): 620 to 1,529 s each on 16 vCPUs (AMD EPYC, Intel Xeon).", "r²SCAN relaxation of the stack in our DFT code, 10 runs (367 atoms): 399 to 919 s each on 16 vCPUs (AMD EPYC, Intel Xeon)."]}